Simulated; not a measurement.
{"step": "TiCl4* + SiH3* → TiCl3* + SiH3Cl*", "face": "C54-TiSi₂(131)", "about": "Part of a network of reactions for the thermal atomic layer deposition of TiSi2 on itself. The slab was cut from the crystal at rev-vdW-DF2's lattice (a = 4.805, b = 8.267, c = 8.541 Å), and is 7.5 Å thick, with its lowest 50% of atoms held and Si and Ti outermost. In rev-vdW-DF2 its surface energy is 10% above that of the lowest face that was tried, (111), at chemical potentials midway between those of the film's equilibria with its two neighbouring solids. In rev-vdW-DF2's tests of this slab with Cl, CO and an adatom, a finer k-mesh than the energies' moved an energy of adsorption by up to 0.01 eV (0.8%), a wider cell (where the site was the same) by 0.008 eV (0.5%), and more held layers by 0.01 eV (0.7%), where the percentages are of those energies' mean size. By rev-vdW-DF2's static energies this ending would take up more Si even at the film's Si-poor limit, so a lone fragment here binds to a face that would probably be partly covered. The film is taken to be this form of the crystal, though it may grow in another, or be amorphous.", "method": "Plane-wave PAW DFT in our DFT code. rev-vdW-DF2 made the structures and vibrations, from starts that learned potentials proposed, and r²SCAN+rVV10, optB88-vdW and RPBE are single points on those structures. optB88-vdW is close kin to rev-vdW-DF2, so their agreement shows little, and RPBE has no dispersion, so it binds large fragments too weakly. A star marks what is adsorbed. Each fragment is alone in its cell on a clean face, where a film that grows is crowded and rough. Energies are electronic, with no zero-point energy unless they say so. The slab is Ti24Si48, with its lowest 36 atoms held, in a cell of 1.11 nm² by 25 Å, with a dipole correction. Its k-mesh is 2×2 shifted for structures and 3×3 shifted for energies, which are extrapolated from a Gaussian smearing of 0.2 eV. Each energy had a search for lower electronic states. rev-vdW-DF2's also tested for a magnet, and the other methods have spin only where it found one. Wavenumbers are with the slab held still, so by the reduced mass the stretch of a bond to one of its atoms is too low, by up to about half where that atom is much the lighter. Reactants and products are each at their lowest found, and apart, from runs that aren't among those timed here. For a metal complex that any cycle doses, a whole silane, H2, O2, O3 and N2O, that is only among the forms in which it lands from the gas. Atoms count as bonded within 1.22 times the sum of their covalent radii plus 0.1 Å, and hollows of different stacking aren't told apart.", "search": "The learned potential PET-MAD began 18 scans and 40 guesses with the bonds half made, and refined the lowest, which it also tried at 24 other places. Another learned potential climbed from 32 copies of the lowest tops. DFT tried 3 of the lowest paths, and a lower one may exist. Moves between sites and conformers are taken to be faster than the step. One calculator jumped between all these structures, which is the likely cause of any warning on its trajectory's energy.", "known_errors": ["Against 15 barriers of small molecules on Ru, Rh, Ir and NiAl, derived from measurements (three are those of functionals that match molecular beams, one of them RPBE), the mean absolute error was 0.41 eV (46% of the mean size) in rev-vdW-DF2, 0.50 (55%) in r²SCAN+rVV10, 0.35 (39%) in optB88-vdW and 0.16 (18%) in RPBE. On average rev-vdW-DF2 put the 7 from the gas 0.56 eV (77%) too low, the 5 splittings on the surface 0.29 eV (31%) too low and the 3 recombinations 0.28 eV (22%) too high. In rev-vdW-DF2, 29 differences between them of over 0.2 eV (0.87 on average) were 58% off, and 86% had the right sign. So rev-vdW-DF2 missed our pass mark (0.2 eV and 25%, with differences under 50% off and 85% right in sign). RPBE met it. Trends between faces are barely tested. No measured case had a halogen, a precursor or a large ligand, or was on Mo or a silicide.", "In all 26 whole reactions that were checked against tabulated enthalpies (of metal halides, carbonyls and RuO₄), all four methods put the way from the gaseous precursor to the film too far uphill, by a mean 1.6 to 1.9 eV a molecule (47% to 57% of the mean size). Their spread doesn't show this error, and how it's shared among the steps is unknown.", "A random 162 steps were searched again on PET-MAD alone, about three times as hard and from another seed. In rev-vdW-DF2 its top was over 0.1 eV lower (about 14% of a typical barrier) in 24, and that much higher in 11. Only 10 of the lower ones were converged saddles that lead to the products, and those were at most 0.5 eV lower.", "As a test of the program alone, VASP made r²SCAN+rVV10 single points on the same structures for 1099 steps of smaller fragments without spin. Its barriers differed from our DFT code's by a mean 0.004 eV (0.6% of their mean size), and by at most 0.03."], "outcome": "The top is a saddle that was converged on DFT's forces, with a negative curvature along its mode. DFT relaxations from its two sides gave the structures before and after it. Those could stop at 0.05 eV/Å, so either may be a shelf and no true minimum.", "top_above_the_reactants_eV": {"rev-vdW-DF2": 1.31, "r²SCAN+rVV10": 1.44, "optB88-vdW": 1.28, "RPBE": 1.2, "range": "0.24 eV, 18% of their mean size (0.16 eV without RPBE)"}, "reaction_energy_eV": {"rev-vdW-DF2": 0.11, "r²SCAN+rVV10": 0.2, "optB88-vdW": 0.0, "RPBE": -0.26, "range": "0.46 eV, 323% of their mean size (0.20 eV without RPBE)", "signs": "differ, but only by RPBE's"}, "rates": {"about": "By transition-state theory, at kT/h over the highest in free energy of the top and the two sides, with no tunnelling, diffusion or count of equivalent paths. Where two fragments meet, a constant is per site, and is to be multiplied by both coverages. The adsorbate's atoms vibrate harmonically on a rigid slab, with imaginary modes and those under 50 cm⁻¹ raised to that, which understates the entropy of what is loosely bound.", "°C": [200, 300, 400], "forward": {"rev-vdW-DF2_zero_point_change_to_the_top_eV": -0.01, "rev-vdW-DF2_prefactor_over_the_top_at_300_°C_per_s": "8.9e+12", "log10_rate_constant_per_s": {"rev-vdW-DF2": [-0.9, 1.5, 3.2], "r²SCAN+rVV10": [-2.4, 0.3, 2.2], "optB88-vdW": [-0.6, 1.8, 3.4], "RPBE": [0.2, 2.5, 4.0], "range": [2.6, 2.2, 1.8], "range_without_RPBE": [1.8, 1.5, 1.2]}}, "backward": {"rev-vdW-DF2_zero_point_change_to_the_top_eV": -0.03, "rev-vdW-DF2_prefactor_over_the_top_at_300_°C_per_s": "6.6e+11", "log10_rate_constant_per_s": {"rev-vdW-DF2": [-0.5, 1.6, 3.1], "r²SCAN+rVV10": [-1.1, 1.2, 2.8], "optB88-vdW": [-1.4, 0.9, 2.5], "RPBE": [-3.3, -0.7, 1.2], "range": [2.8, 2.3, 1.9], "range_without_RPBE": [0.9, 0.7, 0.6]}}}, "in_rev-vdW-DF2": {"apart": {"TiCl4*": "Ti to 2 Si and 3 Ti; Cl to 1 Ti (×3); Cl to 1 Si and 1 Ti", "SiH3*": "Si to 3 Si and 2 Ti; H to 1 Ti (×2)", "TiCl3*": "Ti to 3 Si and 2 Ti; Cl to 1 Ti (×2)", "SiH3Cl*": "Si to 2 Ti; H to 1 Ti; Cl to 1 Ti"}, "along_the_path": {"before": {"eV_against_the_top_on_the_structures_mesh": -0.87, "parting_Ti1–Cl5_Å": 2.45, "forming_Cl5–Si6_Å": 3.97, "bonded": "Ti to 2 Si and 3 Ti; Cl to 1 Ti (×3); Si to 3 Si and 2 Ti; H to 1 Ti (×2)"}, "top": {"eV_against_the_top_on_the_structures_mesh": 0.0, "parting_Ti1–Cl5_Å": 3.33, "forming_Cl5–Si6_Å": 2.34, "bonded": "Ti to 2 Si and 3 Ti; Cl to 1 Ti (×3); Si to 2 Si and 1 Ti; H to 1 Ti (×2)"}, "after": {"eV_against_the_top_on_the_structures_mesh": 0.0, "parting_Ti1–Cl5_Å": 3.49, "forming_Cl5–Si6_Å": 2.23, "bonded": "Ti to 2 Si and 3 Ti; Cl to 1 Ti (×3); Si to 2 Si and 1 Ti; H to 1 Ti; H to 1 Si and 1 Ti"}}, "at_the_top": {"bonds_to_the_slab_Å": {"Ti1–Si(s)": [2.53, 2.62], "Ti1–Ti(s)": [3.1, 3.18, 3.36], "Cl2–Ti(s)": [2.38], "Cl3–Ti(s)": [2.4], "Cl5–Ti(s)": [2.7], "Si6–Si(s)": [2.42, 2.85], "Si6–Ti(s)": [2.54], "H7–Ti(s)": [2.0], "H9–Ti(s)": [1.89]}, "own_bonds_Å": {"Ti1–Cl2": 2.36, "Ti1–Cl3": 2.4, "Ti1–Cl4": 2.23, "Cl5–Si6": 2.34, "Si6–H7": 1.63, "Si6–H8": 1.49, "Si6–H9": 1.72}, "bader_charge_e": -1.03, "bader_charges_e": {"Ti1": 1.51, "Cl2": -0.62, "Cl3": -0.64, "Cl4": -0.55, "Cl5": -0.68, "Si6": 1.7, "H7": -0.6, "H8": -0.59, "H9": -0.57}, "work_function_eV": {"clean": 4.38, "with_it": 5.04}, "d_band_centre_of_the_bonded_atoms_when_clean_eV": 1.02, "largest_move_of_a_slab_atom_Å": 0.3, "wavenumbers_cm-1": "49 62 69 77 87 107 111 130 141 161 186 217 233 242 302 316 317 404 431 536 654 799 1022 1129 1249 1477 2165", "structure_Å": "Ti1 0.00 0.00 1.80; Cl2 -2.30 0.06 2.30; Cl3 0.87 2.16 2.40; Cl4 0.50 -1.43 3.44; Cl5 3.31 -0.41 1.90; Si6 5.24 -1.70 1.55; H7 4.47 -3.12 1.80; H8 5.92 -1.34 2.83; H9 6.46 -2.77 1.02; Si(s) -0.36 0.72 -0.69; Ti(s) 2.13 -0.35 -0.54; Ti(s) 1.14 2.63 0.06; Ti(s) -2.47 -0.54 0.00; Si(s) 0.02 -1.75 -0.03; Si(s) 4.55 -1.43 -0.76; Si(s) 6.24 0.47 0.01; Ti(s) 5.17 -3.73 0.04"}}, "doubts": ["Some of these results are doubtful; see the notes after them."], "notes_on_the_results": {"doubts": ["On a rigid slab the saddle has no imaginary mode, so its lowest one is left out of the rates."]}, "run_times": ["a search for a fragment's poses with the learned potential PET-MAD (77 atoms): 1,008 s on 16 vCPUs (Intel Xeon).", "a search for a step's saddles with the learned potential PET-MAD (81 atoms): 3,169 s on 16 vCPUs (Intel Xeon).", "rev-vdW-DF2 search for a saddle and its ends in our DFT code, with the learned potential PET-MAD choosing the steps, 2 runs (81 atoms): 883 to 1,525 s each on 16 vCPUs (AMD EPYC, Intel Xeon).", "rev-vdW-DF2 relaxation of a slab in our DFT code (72 atoms): 31 s on 16 vCPUs (AMD EPYC).", "rev-vdW-DF2 single point on a slab in our DFT code, with a search for lower electronic states, 3 runs (72 to 81 atoms): 14 to 371 s each on 16 vCPUs (AMD EPYC, Intel Xeon).", "r²SCAN+rVV10 single point on a slab in our DFT code, with a search for lower electronic states, 2 runs (72 to 81 atoms): 104 to 176 s each on 16 vCPUs (AMD EPYC, Intel Xeon).", "optB88-vdW single point on a slab in our DFT code, with a search for lower electronic states, 2 runs (72 to 81 atoms): 25 to 31 s each on 16 vCPUs (AMD EPYC).", "RPBE single point on a slab in our DFT code, with a search for lower electronic states, 2 runs (72 to 81 atoms): 40 to 52 s each on 16 vCPUs (Intel Xeon).", "searches for saddles and their ends with a learned potential, and not DFT (81 atoms): 25 s on one shared H100.", "rev-vdW-DF2 force constants of an adsorbate by finite differences in our DFT code, 2 runs (81 atoms): 532 to 1,550 s each on 16 vCPUs (Intel Xeon)."]}